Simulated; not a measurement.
{"material": "amorphous SiO₂/largely crystalline HfO₂ with an oxide layer of 50% Li and 50% Lu", "family": "dipole layers between amorphous silica and largely crystalline hafnia", "design": {"dopant": "Li", "codopant": "Lu", "share": 50}, "added_cations_1e14_per_cm2": {"Li": 3.63, "Lu": 3.63}, "method": "Learned potentials made this structure. NEP89 quenched the two films, and PET-MAD relaxed them, and then, with every mass set to 25 u, melted the middle of the stack at 5000 K, held it at 3200 K for 4.5 ps, cooled it to 1400 K in 9 ps and then to 100 K, and relaxed it. r²SCAN at 500 eV (PAW, Γ point, dipole correction) then relaxed it for up to 12 steps, towards 0.12 eV/Å. Atoms tagged 0 stayed where the potentials put them, and those tagged 2 moved as one body. The undoped stacks' and crystalline oxides' values were calculated beforehand in the DFT code, with the same PAW files. A threshold shift is the vacuum step of a blank, which is the same stack with a layer of HfO₂, less this stack's.", "check_against_measurements": "This method missed its check: for six elements, differences between mean shifts were 0.32 V off, where 0.25 was allowed and predicting no change gives 0.44. That supports a large change's direction, and not its size. The other quantities are unchecked. No measured shift was compared for Li. No measured shift was compared for Lu.", "limits": "There is no silicon channel, gate metal or fixed charge, and the layer was put at the interface by hand. The potentials have no explicit long-range electrostatics. PET-MAD's energies favour large dipoles more than r²SCAN's do, so it probably exaggerates differences between layers. The slab's free faces can set its gap. The melt's height is fixed by an assumed volume for each oxide, which the added thickness mostly repeats.", "note": "This is one small glass. Its step scatters from glass to glass by 0.6 to 1.2 V, depending on the layer, so only the mean of many is a prediction. A state's shares are as the DFT code divides it among the atoms, and another division would give other shares.", "zero_of_the_shifts": "The blank only adds HfO₂ to HfO₂, which should shift nothing, yet its vacuum step lies 0.26 ± 0.05 V from that of the stack with no layer, for an unknown cause. So the zero of these shifts is unsure by about that much, and those from the blank were mostly more negative than the measured ones.", "threshold_shift_of_all_cells_V": {"mean": -0.632, "standard_error": 0.084, "cells": 128, "mean_from_the_stack_with_no_layer": -0.367}, "r2SCAN": {"vacuum_step_hafnia_less_silica_eV": -0.92, "slab_gap_eV": 3.995, "highest_filled_state_shares": {"O": 0.88, "Si": 0.0, "Hf": 0.04, "Li": 0.03, "Lu": 0.06}, "lowest_empty_state_shares": {"O": 0.39, "Si": 0.0, "Hf": 0.6, "Li": 0.0, "Lu": 0.0}, "threshold_shift_V": 0.146, "largest_force_left_eV_per_angstrom": 0.101, "dopants": {"Li": {"effective_coordination_number": 3.29, "oxygen_bond_angstrom": 1.951, "share_of_its_oxygens_on_Si": 0.31, "share_of_its_oxygens_on_Hf": 0.92}, "Lu": {"effective_coordination_number": 4.94, "oxygen_bond_angstrom": 2.174, "share_of_its_oxygens_on_Si": 0.55, "share_of_its_oxygens_on_Hf": 0.55}}, "Si_O_Si_bridges": 41, "oxygens_on_one_Si": 14, "O_O_bonds": 0}, "structure_from_the_learned_potentials": {"cell_angstrom": [10.5, 10.5, 28.0], "elements": "O O O O O O Si O O O O Si O Si O O O O O O Si Si O O O Si O O Si Si O O Si O O O Si Si O O O Si O Si O Si O O O O O Si Si Si O O Si Si O Si O Si O Si O O O Si O O O Si O O O Hf O O O Hf Hf Hf O O O Hf Hf O O O O O O O O O O O Hf O O Hf O Hf O Hf O O Hf Hf O O Hf O O Hf Hf Hf O O O O O Hf Hf Hf O O O O O O Hf O O O Hf Hf O O Hf Hf O O Li Li O O Lu Lu O Lu O O Li O O Lu Li O", "tags": "1000110101101101010001000110101111010011010010111001100011011011001000101211222212112122121222211111122121122121211221122221211112122112111222121111111111111111", "positions_angstrom": [[10.082, 6.902, 14.796], [0.661, 9.747, 8.063], [6.392, 0.08, 5.798], [7.056, 6.276, 7.688], [9.923, 3.314, 11.588], [6.631, 4.508, 9.678], [3.548, 4.322, 8.309], [3.905, 1.193, 13.258], [1.014, 5.761, 5.44], [2.685, 8.121, 8.886], [6.189, 9.969, 12.98], [2.032, 4.522, 5.739], [7.443, 8.836, 10.865], [6.139, 9.154, 9.76], [0.21, 8.219, 5.945], [8.753, 2.18, 9.377], [8.786, 9.761, 6.787], [2.947, 7.078, 11.268], [6.623, 9.384, 8.212], [3.448, 2.837, 8.957], [7.683, 5.137, 8.618], [7.205, 8.792, 12.557], [4.848, 4.446, 7.34], [6.923, 8.059, 5.862], [3.56, 4.6, 5.087], [10.421, 5.877, 9.362], [3.671, 5.614, 9.299], [0.083, 6.417, 7.851], [1.916, 9.571, 9.118], [8.781, 2.547, 7.812], [5.147, 7.831, 9.856], [1.994, 2.945, 12.077], [1.398, 6.877, 11.655], [6.632, 7.372, 12.955], [0.452, 0.403, 5.684], [1.177, 5.383, 12.303], [10.4, 6.648, 6.241], [6.131, 1.59, 6.365], [0.828, 4.598, 9.899], [8.718, 8.968, 13.19], [1.228, 3.154, 5.29], [0.893, 3.971, 11.462], [7.602, 1.926, 6.924], [0.953, 1.858, 6.251], [0.344, 7.087, 10.408], [5.069, 4.354, 5.733], [8.838, 5.729, 9.626], [5.468, 10.484, 10.277], [7.373, 2.686, 11.52], [2.431, 1.623, 6.86], [10.278, 2.245, 7.305], [2.702, 2.281, 13.459], [8.87, 2.206, 11.005], [3.51, 1.493, 8.052], [5.62, 2.829, 5.413], [5.017, 1.381, 7.518], [6.316, 5.96, 13.677], [6.28, 3.933, 11.172], [8.871, 6.285, 5.755], [3.664, 7.174, 9.775], [1.263, 9.702, 10.557], [7.275, 6.494, 6.096], [6.358, 4.988, 12.374], [0.901, 7.705, 14.336], [2.263, 4.556, 7.351], [8.531, 4.134, 7.68], [9.206, 0.748, 11.504], [10.399, 9.663, 6.617], [6.222, 5.468, 5.341], [3.064, 0.186, 8.862], [0.799, 7.991, 12.687], [7.186, 9.444, 6.677], [7.726, 9.172, 18.868], [3.944, 10.306, 22.901], [4.068, 9.117, 18.924], [9.168, 7.259, 18.798], [9.18, 2.659, 20.899], [7.44, 7.866, 22.855], [7.446, 10.308, 22.904], [5.691, 3.907, 22.483], [4.084, 3.515, 16.293], [7.443, 1.248, 21.378], [8.987, 0.056, 16.564], [7.971, 1.701, 18.757], [3.942, 2.613, 22.85], [8.929, 8.864, 15.393], [3.946, 6.493, 21.378], [9.193, 0.129, 21.09], [3.209, 5.329, 16.473], [3.941, 5.056, 22.909], [2.35, 7.429, 17.359], [2.186, 2.653, 20.898], [0.446, 5.053, 22.913], [9.188, 7.907, 20.898], [5.695, 0.13, 21.086], [0.687, 9.185, 15.046], [9.05, 5.245, 18.223], [7.004, 8.946, 15.262], [9.52, 3.341, 18.647], [7.208, 6.664, 19.308], [7.371, 5.484, 14.782], [5.696, 9.158, 22.476], [5.689, 2.656, 20.895], [2.37, 5.463, 18.389], [7.441, 5.058, 22.913], [9.198, 0.005, 18.55], [5.95, 0.323, 16.986], [0.436, 2.611, 22.854], [9.19, 3.908, 22.488], [5.884, 8.286, 18.792], [5.695, 5.377, 21.094], [3.973, 1.316, 19.369], [7.443, 6.496, 21.383], [3.928, 6.324, 19.323], [10.48, 8.983, 18.785], [2.197, 9.155, 22.476], [0.447, 6.49, 21.381], [7.258, 1.889, 16.658], [0.664, 6.572, 19.26], [2.202, 7.902, 20.891], [7.436, 2.614, 22.856], [3.95, 7.864, 22.849], [9.194, 5.381, 21.101], [2.092, 8.685, 18.833], [3.943, 1.244, 21.376], [2.185, 0.093, 15.662], [1.916, 10.364, 17.633], [3.192, 1.748, 16.511], [0.148, 1.417, 19.198], [0.452, 7.861, 22.848], [8.949, 3.166, 16.712], [2.195, 5.375, 21.091], [9.194, 9.159, 22.481], [6.638, 1.556, 14.797], [8.818, 7.499, 16.856], [0.444, 10.302, 22.907], [3.89, 7.188, 15.887], [5.662, 10.328, 15.026], [5.925, 3.307, 17.058], [2.191, 0.127, 21.087], [0.442, 1.243, 21.38], [2.192, 3.906, 22.484], [2.317, 7.018, 14.492], [5.696, 7.905, 20.891], [3.139, 5.343, 13.714], [5.622, 5.402, 19.024], [0.936, 3.877, 18.366], [4.85, 6.117, 14.389], [9.887, 9.345, 11.328], [8.95, 5.425, 16.027], [3.571, 3.757, 18.313], [2.211, 2.026, 18.592], [3.794, 9.384, 15.409], [3.306, 3.528, 14.341], [5.133, 2.685, 19.042], [5.426, 7.366, 17.117], [4.911, 3.155, 11.232], [5.494, 1.248, 11.873], [4.379, 0.228, 17.997], [1.588, 1.435, 14.309]]}, "structure_after_r2SCAN": {"cell_angstrom": [10.5, 10.5, 28.0], "elements": "O O O O O O Si O O O O Si O Si O O O O O O Si Si O O O Si O O Si Si O O Si O O O Si Si O O O Si O Si O Si O O O O O Si Si Si O O Si Si O Si O Si O Si O O O Si O O O Si O O O Hf O O O Hf Hf Hf O O O Hf Hf O O O O O O O O O O O Hf O O Hf O Hf O Hf O O Hf Hf O O Hf O O Hf Hf Hf O O O O O Hf Hf Hf O O O O O O Hf O O O Hf Hf O O Hf Hf O O Li Li O O Lu Lu O Lu O O Li O O Lu Li O", "tags": "1000110101101101010001000110101111010011010010111001100011011011001000101211222212112122121222211111122121122121211221122221211112122112111222121111111111111111", "positions_angstrom": [[9.984, 6.848, 14.646], [0.661, 9.747, 8.063], [6.392, 0.08, 5.798], [7.056, 6.276, 7.688], [9.772, 3.4, 11.562], [6.614, 4.458, 9.621], [3.548, 4.322, 8.309], [3.622, 1.119, 13.168], [1.014, 5.761, 5.44], [2.659, 8.123, 8.853], [6.049, 9.94, 12.878], [2.032, 4.522, 5.739], [7.387, 8.859, 10.801], [6.084, 9.188, 9.734], [0.21, 8.219, 5.945], [8.729, 2.162, 9.369], [8.786, 9.761, 6.787], [2.909, 7.116, 11.248], [6.623, 9.384, 8.212], [3.448, 2.837, 8.957], [7.683, 5.137, 8.618], [7.101, 8.792, 12.474], [4.848, 4.446, 7.34], [6.923, 8.059, 5.862], [3.56, 4.6, 5.087], [10.38, 5.863, 9.331], [3.652, 5.623, 9.294], [0.083, 6.417, 7.851], [1.913, 9.576, 9.114], [8.781, 2.547, 7.812], [5.105, 7.859, 9.831], [1.834, 2.876, 11.893], [1.354, 6.886, 11.595], [6.52, 7.368, 12.828], [0.452, 0.403, 5.684], [1.142, 5.366, 12.189], [10.4, 6.648, 6.241], [6.131, 1.59, 6.365], [0.737, 4.543, 9.802], [8.608, 8.991, 13.091], [1.228, 3.154, 5.29], [0.774, 3.968, 11.365], [7.602, 1.926, 6.924], [0.953, 1.858, 6.251], [0.359, 7.076, 10.313], [5.069, 4.354, 5.733], [8.801, 5.763, 9.63], [5.428, 10.528, 10.242], [7.271, 2.639, 11.48], [2.431, 1.623, 6.86], [10.278, 2.245, 7.305], [2.472, 2.272, 13.315], [8.788, 2.216, 10.998], [3.51, 1.493, 8.052], [5.62, 2.829, 5.413], [5.017, 1.381, 7.518], [6.175, 5.965, 13.549], [6.208, 3.902, 11.104], [8.871, 6.285, 5.755], [3.631, 7.186, 9.759], [1.248, 9.709, 10.547], [7.275, 6.494, 6.096], [6.297, 4.986, 12.267], [0.749, 7.707, 14.194], [2.263, 4.556, 7.351], [8.531, 4.134, 7.68], [9.196, 0.783, 11.511], [10.399, 9.663, 6.617], [6.222, 5.468, 5.341], [3.064, 0.186, 8.862], [0.625, 7.989, 12.553], [7.186, 9.444, 6.677], [7.51, 9.26, 18.617], [3.649, 10.447, 22.638], [3.784, 9.227, 18.622], [8.89, 7.344, 18.568], [8.886, 2.8, 20.637], [7.146, 8.007, 22.593], [7.152, 10.45, 22.641], [5.397, 4.048, 22.221], [3.865, 3.565, 16.08], [7.148, 1.39, 21.116], [8.761, 0.158, 16.339], [7.695, 1.776, 18.535], [3.647, 2.754, 22.588], [8.782, 8.941, 15.242], [3.652, 6.634, 21.115], [8.899, 0.27, 20.827], [2.963, 5.378, 16.216], [3.646, 5.197, 22.646], [2.07, 7.487, 17.065], [1.892, 2.794, 20.636], [0.152, 5.194, 22.65], [8.894, 8.048, 20.635], [5.401, 0.271, 20.824], [0.536, 9.191, 14.876], [8.751, 5.303, 18.042], [6.858, 8.934, 15.119], [9.245, 3.414, 18.433], [6.914, 6.8, 19.052], [7.202, 5.481, 14.668], [5.401, 9.299, 22.213], [5.394, 2.798, 20.633], [2.082, 5.538, 18.114], [7.147, 5.199, 22.65], [8.961, 0.095, 18.332], [5.778, 0.289, 16.847], [0.142, 2.752, 22.591], [8.896, 4.049, 22.225], [5.634, 8.47, 18.529], [5.4, 5.518, 20.831], [3.697, 1.433, 19.114], [7.149, 6.637, 21.121], [3.6, 6.439, 19.055], [10.232, 9.078, 18.538], [1.902, 9.296, 22.213], [0.152, 6.631, 21.118], [7.021, 1.938, 16.442], [0.396, 6.669, 18.989], [1.908, 8.043, 20.629], [7.141, 2.756, 22.593], [3.656, 8.005, 22.586], [8.9, 5.522, 20.838], [1.828, 8.742, 18.552], [3.648, 1.385, 21.113], [2.016, 0.139, 15.426], [1.628, 10.453, 17.364], [3.067, 1.749, 16.282], [-0.118, 1.532, 18.959], [0.157, 8.002, 22.585], [8.69, 3.204, 16.495], [1.9, 5.516, 20.828], [8.9, 9.301, 22.218], [6.307, 1.564, 14.606], [8.663, 7.536, 16.632], [0.15, 10.443, 22.644], [3.69, 7.215, 15.678], [5.471, 10.267, 14.918], [5.686, 3.341, 16.855], [1.897, 0.268, 20.824], [0.148, 1.384, 21.118], [1.898, 4.048, 22.221], [2.194, 7.058, 14.224], [5.401, 8.047, 20.629], [3.001, 5.344, 13.514], [5.347, 5.614, 18.714], [0.646, 3.962, 18.03], [4.695, 6.102, 14.219], [9.814, 9.364, 11.229], [8.809, 5.429, 15.857], [3.284, 3.834, 18.054], [1.933, 2.1, 18.312], [3.607, 9.375, 15.229], [3.109, 3.54, 14.13], [4.838, 2.838, 18.808], [5.201, 7.418, 16.929], [4.818, 3.168, 11.178], [5.332, 1.261, 11.891], [4.112, 0.364, 17.744], [1.302, 1.524, 14.176]]}, "run_times": ["melt and quench of 2 cells with the learned potential PET-MAD, 64 runs (160 atoms): 1,886 to 5,383 s each on 4 vCPUs (AMD EPYC, Intel Xeon).", "r²SCAN relaxation, 128 runs (160 atoms): 102 to 1,441 s each on 16 vCPUs (AMD EPYC, Intel Xeon).", "HSE06 single point, 4 runs (160 atoms): 375 to 519 s each on 16 vCPUs (AMD EPYC)."]}